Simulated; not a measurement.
{"formula": "HfZrCoCu", "space_group": "Amm2", "property": "altermagnetism and spin splitting", "method": {"name": "r²SCAN", "program": "dft", "known_error": "Its classing of a given order agreed with a second analysis for all 137 antiferromagnets in our tests, so it is as sure as the calculated order and structure."}, "notes": ["The values leave out spin–orbit coupling.", "The remaining notes are on the crystal's structure and ground state.", "r²SCAN puts the magnetic metals Cr, Fe and Co too low in energy beside many of their compounds, so one that has been made can seem unstable, most of all where that element is among its competing phases.", "r²SCAN can give a metal moments that are too large, or that the real one lacks, and can choose the wrong order."], "values": {"is_altermagnet": false, "largest_spin_moment_within_a_sphere_μB": 1.05}, "structure": {"cell": {"a": 4.16, "b": 3.224, "c": 9.947}, "sites": [["Hf", "2a", 0, 0, 0], ["Zr", "2b", 0.5, 0, 0.2829], ["Co", "2b", 0.5, 0, 0.5564], ["Cu", "2a", 0, 0, 0.7199]], "relaxed_in": "r²SCAN", "starting_structure": "a calculated one from the Alexandria database"}, "ground_state": {"method": "r²SCAN", "program": "dft", "energy_above_hull_meV_per_atom": 79, "magnetic_order": "antiferromagnetic"}, "notes_on_the_results": {"notes": ["In the calculated order, spins are parallel out to 3.22 Å, and opposed in all of the Co–Co pairs at 4.16 Å and in all at 5.23 Å. The real crystal's pattern can be another.", "It isn't an altermagnet, since a translation takes one spin's atoms to the other's, which makes the two spins' bands the same at every k-point. None of the orders that were searched is one."]}}